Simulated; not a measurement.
{"formula": "Zn3V2O8", "space_group": "Cmce", "property": "Seebeck coefficient against doping and temperature", "of": {"carriers": "holes"}, "method": {"name": "Boltzmann equation at a constant relaxation time, on r²SCAN's bands with spin–orbit coupling", "program": "The DFT code and BoltzTraP2 26.3.1", "known_error": "In our only tests with gaps over 1 eV in r²SCAN, on three oxides and TiCoSb, whose gaps reach 2.2 eV, it fell short of all 14 measured coefficients, typically by a third. Our checks add no k-points between the lines that a note describes, so a value can occasionally be off by several times what they show, above all where many bands cross near an edge, as in a supercell."}, "notes": ["Each mass is that of one parabolic band with as many holes and the same conductivity or Seebeck coefficient.", "The values without an axis are for grains of all orientations side by side.", "While one sign of carrier conducts, the coefficient depends on how the relaxation time changes with energy, and not on its length. The second set of values has scattering in proportion to the density of states, which in doped crystals missed measurements by more, nearly always falling short, and sometimes had the wrong sign.", "Doping only moves the Fermi level in the static crystal's bands, which is crude at 10²¹ per cm³. Phonon drag and polarons are left out, and whether the crystal can be so doped or so heated isn't calculated.", "The remaining notes are on the crystal's structure and ground state.", "In our tests on thirteen oxides of pentavalent V, the gap in r²SCAN was from 13% narrower than the measured one to 30% wider, and more often wider."], "caution": "Some of these results are doubtful; see the notes after them.", "structure": {"cell": {"a": 6.052, "b": 11.54, "c": 8.243}, "sites": [["Zn", "4a", 0, 0, 0], ["Zn", "8e", 0.25, 0.1361, 0.25], ["V", "8f", 0, 0.1223, 0.6202], ["O", "8f", 0, 0.0006, 0.7547], ["O", "8f", 0, 0.2501, 0.2277], ["O", "16g", 0.2284, 0.1183, 0.5011]], "relaxed_in": "r²SCAN", "starting_structure": "a calculated one from the Materials Project"}, "values": {"net_doping_per_cm3": [1e+18, 1e+19, 1e+20, 1e+21], "seebeck_coefficient_microvolt_per_K": {"300 K": [591, 394, 212, 94], "600 K": [722, 524, 331, 162], "900 K": [793, 594, 398, 212]}, "seebeck_coefficient_with_scattering_by_density_of_states_microvolt_per_K": {"300 K": [510, 313, 129, 21], "600 K": [621, 423, 229, 68], "900 K": [694, 496, 299, 118]}, "seebeck_coefficient_by_axis_microvolt_per_K": {"a": {"300 K": [603, 406, 224, 99], "600 K": [732, 534, 339, 166], "900 K": [797, 599, 402, 214]}, "b": {"300 K": [559, 362, 179, 92], "600 K": [713, 516, 325, 180], "900 K": [805, 607, 412, 233]}, "c": {"300 K": [585, 388, 206, 86], "600 K": [710, 512, 319, 151], "900 K": [781, 583, 386, 202]}}, "conductivity_over_relaxation_time_1e18_per_ohm_m_s": {"300 K": [0.014, 0.14, 1.4, 10], "600 K": [0.01, 0.1, 1.0, 8.3], "900 K": [0.0074, 0.074, 0.73, 6.5]}, "conductivity_over_relaxation_time_by_axis_1e18_per_ohm_m_s": {"a": {"300 K": [0.022, 0.22, 2.1, 18], "600 K": [0.017, 0.17, 1.6, 14], "900 K": [0.013, 0.12, 1.2, 11]}, "b": {"300 K": [0.0053, 0.052, 0.45, 2.4], "600 K": [0.0031, 0.03, 0.29, 2.3], "900 K": [0.0022, 0.022, 0.22, 2.0]}, "c": {"300 K": [0.017, 0.16, 1.5, 11], "600 K": [0.011, 0.11, 1.1, 8.3], "900 K": [0.0074, 0.074, 0.73, 6.3]}}, "fermi_level_below_the_valence_band_top_eV": {"300 K": [-0.11, -0.05, 0.02, 0.13], "600 K": [-0.3, -0.18, -0.05, 0.09], "900 K": [-0.52, -0.34, -0.16, 0.03]}, "conductivity_mass_in_electron_masses": {"300 K": [1.9, 2.0, 2.1, 2.8], "600 K": [2.8, 2.8, 2.8, 3.4], "900 K": [3.8, 3.8, 3.9, 4.4]}, "seebeck_mass_in_electron_masses": {"300 K": [2.1, 2.1, 2.3, 3.3], "600 K": [2.9, 2.9, 3.0, 3.4], "900 K": [3.4, 3.4, 3.4, 3.6]}, "highest_power_factor_over_relaxation_time_1e10_W_per_m_K2_s": {"300 K": 9.0, "600 K": 22, "900 K": 29}, "doping_at_that_power_factor_per_cm3": {"300 K": 1e+21, "600 K": 1e+21, "900 K": 1e+21}, "seebeck_coefficient_at_that_power_factor_microvolt_per_K": {"300 K": 95, "600 K": 162, "900 K": 212}, "with_a_coefficient_of_at_least_100_microvolt_per_K": {"highest_power_factor_over_relaxation_time_1e10_W_per_m_K2_s": {"300 K": 9.0}, "doping_at_that_power_factor_per_cm3": {"300 K": 8e+20}, "seebeck_coefficient_at_that_power_factor_microvolt_per_K": {"300 K": 102}}, "gap_of_these_bands_eV": 3.06}, "ground_state": {"method": "r²SCAN", "program": "dft", "energy_above_hull_meV_per_atom": 0, "magnetic_order": "none"}, "notes_on_the_results": {"notes": ["The bands have a gap of 3.06 eV, against a gap of 3.06 eV without spin–orbit coupling.", "Within 0.3 eV of their top, the valence bands have maxima at the zone-boundary point k = (0, 1, 0) (one valley), at Γ (one valley, 0.15 eV lower) and at a point near k = (0, 0.72, 0) (2 valleys, shared by 2 bands, 0.28 eV lower). Here k is in the reciprocal axes of the conventional cell. Valleys with a barrier of under 15 meV between them count as one. Where two bands cross, the interpolation can make the crossing look like a valley.", "The sums count the calculated bands' states within 1.2 eV of the band edges, with BoltzTraP2's limit on the Fermi function's argument (fd._FD_XMAX) set to 60. For the second set, our script finds the mean squared velocity at each energy in bins of 0.005 meV, on up to eight randomly shifted k-meshes.", "BoltzTraP2 interpolated the bands from 315 k-points that symmetry leaves distinct, and misses further points near the edges by about 2 meV. The crystal's lattice planes lie up to 8.2 Å apart, so each k-point near a band edge was put on a line of 16 across the zone, at right angles to those planes. As a check, the sums were repeated with lines of half as many, and with a Fourier series that is smoother from one line to the next, each time with other random shifts. That changes the given tables of Seebeck coefficients and conductivities by 4% or less, with a coefficient's size taken as at least 86 μV/K and at most 500.", "The highest power factor is sought among the dopings of 10¹⁷ to 10²¹ per cm³ that give the coefficient the carriers' own sign, and leave the Fermi level within 0.5 eV of the gap. At 600 and 900 K it is still rising at one of those limits. At 300 K its coefficient is under 100 μV/K in size, so the carriers' own conduction of heat would leave a poor thermoelectric."]}, "run_times": {"this_property": ["r²SCAN+SOC single point with band energies, 4 runs (26 atoms, 45 k-points): from 21 s (bands at 34 k-points) to 1.7 min (bands at 111 k-points) on 16 vCPUs, summing to 3.9 min.", "BoltzTraP2, band interpolation and Boltzmann transport, 3 runs (26 atoms, 24 bands): from 34 s (162 irreducible k-points) to 36 s (315 irreducible k-points) on 4 vCPUs (AMD EPYC), summing to 1.8 min.", "BoltzTraP2, band interpolation and search for valleys (26 atoms, 24 bands, 100 irreducible k-points): 2 s on 4 vCPUs (AMD EPYC).", "Together these used 70 vCPU-minutes."]}}